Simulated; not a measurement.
{"formula": "Sr2GeSe4", "space_group": "Ama2", "property": "refractive index and optical absorption", "method": {"name": "r²SCAN+rVV10 by independent particles, moved to HSE06's gap, without excitons, local fields, phonons or spin–orbit coupling", "program": "dft", "known_error": "In our tests on 54 crystals with direct gaps over 1.2 eV, it missed the refractive index measured below the gap by 3% on average, while Abbe numbers were about a quarter too high, and absorption near the edge was often only half the measured."}, "notes": ["The onsets share the error of HSE06's gap. In our tests on 150 semiconductors to which it gave 1 to 4 eV, HSE06 missed the measured gap by 0.3 eV on average, and was up to about 1 eV too narrow in ionic ones.", "Coordinates of k are in the reciprocal axes of the conventional cell.", "The remaining notes are on the crystal's structure and ground state.", "The gap in r²SCAN+rVV10 is typically 20 to 30% too narrow, by our tests."], "caution": "Some of these results are doubtful; see the notes after them.", "values": {"refractive_index_at_long_wavelengths": 2.37, "electronic_permittivity": 5.62, "refractive_index_at_589_nm": 2.52, "refractive_index_at_589_nm_by_polarisation": {"along a": 2.52, "along b": 2.48, "along c": 2.56}, "birefringence_at_long_wavelengths": 0.067, "birefringence_at_589_nm": 0.079, "abbe_number": null, "onset_of_direct_absorption_at_1_per_μm_eV": 3.37, "onset_above_band_gap_eV": 0.66, "onset_of_direct_absorption_at_10_per_μm_eV": 3.52, "direct_absorption_at_589_nm_per_μm": 0, "efficiency_of_an_ideal_solar_cell_0.5_μm_thick_by_direct_absorption_percent": 2.0}, "structure": {"cell": {"a": 10.279, "b": 10.539, "c": 7.425}, "sites": [["Sr", "4a", 0, 0, 0], ["Sr", "4b", 0.25, 0.1922, 0.4463], ["Ge", "4b", 0.25, 0.2751, 0.9645], ["Se", "4b", 0.25, 0.0765, 0.8127], ["Se", "4b", 0.25, 0.4314, 0.7354], ["Se", "8c", 0.0604, 0.2827, 0.1443]], "relaxed_in": "r²SCAN+rVV10", "starting_structure": "a measured one from the Crystallography Open Database"}, "ground_state": {"method": "r²SCAN+rVV10", "program": "dft", "energy_above_hull_meV_per_atom": 0, "magnetic_order": "none"}, "notes_on_the_results": {"notes": ["Every transition is moved up by 0.58 eV, which makes the least direct gap 2.70 eV, as in HSE06. That is also its band gap.", "The transition across r²SCAN+rVV10's least direct gap, at the zone-boundary point k = (0, 1, 0), is forbidden or nearly so: its Kane energy 2|p|²/m is under 0.01 eV. The first transition at that point whose mean Kane energy is 1 eV or more lies 1.74 eV higher.", "Direct absorption that is under 1 per μm, but can still matter in a thick piece, begins at the least direct gap of 2.70 eV.", "The polarisations' onsets lie close together: their spread, from where one reaches 1 per μm to where all do, is 0.06 eV.", "Up to 10 eV, the mean ε₂, smoothed, has peaks of 7.4 at 3.8 eV and 10 at 6.1 eV.", "The mean index rises by 0.1340 from 656 to 486 nm, for an Abbe number of 11.4, which doesn't count, since the crystal absorbs at or near those wavelengths.", "Sunlight (AM1.5G) offers 4.0 mA/cm² above the band gap of 2.70 eV, of which a film 500 nm thick on a mirror, with no reflection at its front, absorbs 0.9. With only the radiative loss of a perfect absorber with that gap, a film's efficiency would be 2.0%.", "Spin–orbit coupling, which is left out, narrows the band gap by 0.07 eV, and may move the onsets by as much."]}, "run_times": {"this_property": ["HSE06 single point with band energies (14 atoms, 32 k-points, bands at 1 k-point): 2.8 min on 16 vCPUs (Intel Xeon).", "r²SCAN+rVV10 single point with independent-particle optics, 2 runs (14 atoms, 48 k-points): 39 s (1 k-point for the optics, 47 empty bands) and 7.5 min (92 empty bands) on 4 vCPUs.", "Together these used 77 vCPU-minutes."]}}